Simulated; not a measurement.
{"fragment": "Mo(HBr)(NH)Br2", "formula": "MoH2NBr3", "face": "β-Mo₂N(001)", "about": "Part of a network of reactions for the thermal atomic layer deposition of Mo2N on itself. The slab was cut from the crystal at rev-vdW-DF2's lattice (a = 4.244, c = 7.987 Å), and is 10.3 Å thick, with its lowest 67% of atoms held and Mo and N outermost. In rev-vdW-DF2 it had the lowest surface energy of 12 endings with the film's own formula, of 8 low-index faces that aren't polar, each in its smallest cell. In rev-vdW-DF2's tests of this slab with Cl, CO and an adatom, a finer k-mesh than the energies' moved an energy of adsorption by up to 0.03 eV (1.3%), a wider cell (where the site was the same) by 0.01 eV (0.4%), and more held layers by 0.01 eV (0.6%), where the percentages are of those energies' mean size. In rev-vdW-DF2 3.5% of the bulk crystal's phonon modes are imaginary, down to 125i cm⁻¹, so it may distort, though this slab didn't. By that functional's static energies this ending would take up more N wherever the film is stable, so a lone fragment here binds to a face that would probably be partly covered. Vibrations are taken on a rigid slab, so by the reduced mass the stretch of a bond to one of its N, other than H's, can be a quarter or more too low. The film is taken to be this form of the crystal, though it may grow in another, or be amorphous.", "method": "Plane-wave PAW DFT. rev-vdW-DF2 made the structures and vibrations, from starts that learned potentials proposed, and r²SCAN+rVV10, optB88-vdW and RPBE are single points on those structures. optB88-vdW is close kin to rev-vdW-DF2, so their agreement shows little, and RPBE has no dispersion, so it binds large fragments too weakly. A star marks what is adsorbed. Each fragment is alone in its cell on a clean face, where a film that grows is crowded and rough. Energies are electronic, with no zero-point energy unless they say so. The slab is Mo72N36, with its lowest 72 atoms held, in a cell of 1.08 nm² by 27.5 Å, with a dipole correction. Its k-mesh is 2×2 shifted for structures and 3×3 shifted for energies, which are extrapolated from a Gaussian smearing of 0.2 eV. Each energy had a search for lower electronic states. rev-vdW-DF2's also tested for a magnet, and the other methods have spin only where it found one. Free molecules and solids were relaxed in rev-vdW-DF2 too, in cells and meshes of their own, and each method has one cutoff for them and the slab. Atoms count as bonded within 1.22 times the sum of their covalent radii plus 0.1 Å, and hollows of different stacking aren't told apart. Wavenumbers are with the slab held still, so by the reduced mass the stretch of a bond to one of its atoms is too low, by up to about half where that atom is much the lighter.", "search": "The learned potential PET-MAD relaxed 112 starts, which were made by docking it at random sites. It then tried 96 changes to the lowest. Another learned potential relaxed 144 more starts. DFT relaxed 5 of the proposed structures.", "known_errors": ["Against 9 binding energies of H, O and small molecules on Ru, Rh and Ir, derived from measurements, the mean absolute error was 0.33 eV (29% of the mean size) in rev-vdW-DF2, 0.49 (43%) in r²SCAN+rVV10, 0.33 (29%) in optB88-vdW and 0.29 (25%) in RPBE. In rev-vdW-DF2, all of them were too strong. RPBE's error is mostly that of NH₃ and two alkanes, which it binds too weakly or not at all. In rev-vdW-DF2, 7 differences between them of over 0.2 eV (0.61 on average) were 25% off, and 100% had the right sign. So rev-vdW-DF2 missed our pass mark (0.2 eV and 25%, with differences under 50% off and 85% right in sign). Trends between faces are barely tested. No measured case had a halogen, a precursor or a large ligand, or was on Mo or a compound.", "In all 26 whole reactions that were checked against tabulated enthalpies (of metal halides, carbonyls and RuO₄), all four methods put the way from the gaseous precursor to the film too far uphill, by a mean 1.6 to 1.9 eV a molecule (47% to 57% of the mean size). Their spread doesn't show this error, and how it's shared among the steps is unknown.", "A random 75 early fragments were searched again, about three times as hard and from another seed. In rev-vdW-DF2 that found a state over 0.1 eV lower (3% of a mean formation energy) in 6 of them, by at most 0.8 eV. The larger ones among them had had about 50 to 65 starts on PET-MAD, where later ones have 112."], "first_starts_that_became_something_else_on_PET-MAD": {"Mo(NH)Br3* + H*": 51, "Mo(NH)Br2* + Br* + H*": 21, "Mo(NH)Br* + 2 Br* + H*": 10, "Mo(NH)Br* + HBr* + Br*": 7, "others": 15}, "formation_energy_eV": {"reaction": "Mo(solid) + 3 HBr(g) + NH3(g) → Mo(HBr)(NH)Br2* + 2 H2(g)", "rev-vdW-DF2": -3.88, "r²SCAN+rVV10": -4.34, "optB88-vdW": -4.15, "RPBE": -1.95, "range": "2.39 eV, 67% of their mean size (0.46 eV without RPBE)", "signs": "agree"}, "in_rev-vdW-DF2": {"bonded": "Mo to 4 Mo and 1 N; Br to 1 Mo (×2); N to 2 Mo", "bonds_to_the_slab_Å": {"Mo1–N(s)": [2.0], "Mo1–Mo(s)": [2.63, 2.65, 2.99, 3.03], "Br4–Mo(s)": [2.63], "Br5–Mo(s)": [2.67], "N6–Mo(s)": [2.12, 2.17]}, "own_bonds_Å": {"Mo1–Br2": 2.9, "Br2–H3": 1.45, "Mo1–Br4": 2.61, "Mo1–Br5": 2.63, "Mo1–N6": 2.02, "N6–H7": 1.03}, "bader_charge_e": -0.86, "bader_charges_e": {"Mo1": 1.04, "Br2": -0.12, "H3": 0.16, "Br4": -0.51, "Br5": -0.53, "N6": -1.25, "H7": 0.35}, "work_function_eV": {"clean": 4.15, "with_it": 3.76}, "d_band_centre_of_the_bonded_atoms_when_clean_eV": -0.3, "largest_move_of_a_slab_atom_Å": 0.4, "wavenumbers_cm-1": "23 36 44 62 76 100 112 121 139 143 195 201 257 295 329 462 581 748 814 2371 3358", "poses_and_their_eV_above_it_on_the_structures_mesh": [["Mo to 4 Mo and 1 N; Br to 1 Mo (×2); N to 2 Mo", 0.0], ["Mo to 4 Mo; Br to 1 Mo (×3); N to 1 Mo", 0.16]], "structure_Å": "Mo1 0.00 0.00 1.59; Br2 0.21 0.87 4.34; H3 1.45 0.14 4.49; Br4 -1.87 -1.57 2.49; Br5 1.76 -1.74 2.47; N6 -0.08 2.00 1.28; H7 -0.11 2.71 2.02; Mo(s) -1.44 1.84 -0.34; Mo(s) 1.56 -1.26 -0.14; N(s) 0.03 0.25 -0.40; Mo(s) 1.50 1.87 -0.20; Mo(s) -1.58 -1.25 -0.11"}, "doubts": ["Some of these results are doubtful; see the notes after them."], "notes_on_the_results": {"doubts": ["In DFT 3 of its 5 starts didn't stay whole, and the lowest of those became MoH(NH)Br3*, so this minimum may be a high and short-lived one, whose energy is no guide to how strongly the face binds it."]}, "run_times": ["a search for a fragment's poses with the learned potential PET-MAD (115 atoms): 1,043 s on 16 vCPUs (AMD EPYC).", "relaxations with a learned potential, and not DFT (115 atoms): 22 s on one shared H100.", "rev-vdW-DF2 relaxation of a slab, 6 runs (108 to 115 atoms): 56 to 1,171 s each on 16 vCPUs (AMD EPYC, Intel Xeon).", "rev-vdW-DF2 single point on a slab, with a search for lower electronic states, 3 runs (108 to 115 atoms): 31 to 1,487 s each on 16 vCPUs (AMD EPYC, Intel Xeon).", "r²SCAN+rVV10 single point on a slab, with a search for lower electronic states, 2 runs (108 to 115 atoms): 227 to 246 s each on 16 vCPUs (AMD EPYC).", "optB88-vdW single point on a slab, with a search for lower electronic states, 2 runs (108 to 115 atoms): 95 to 101 s each on 16 vCPUs (Intel Xeon).", "RPBE single point on a slab, with a search for lower electronic states, 2 runs (108 to 115 atoms): 66 to 122 s each on 16 vCPUs (Intel Xeon).", "rev-vdW-DF2 force constants of an adsorbate by finite differences in the DFT code, 2 runs (115 atoms): 781 to 1,327 s each on 16 vCPUs (Intel Xeon)."]}